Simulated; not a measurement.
{"formula": "AgGaSe2", "space_group": "I-42d", "property": "the elastic constants, and the bulk, shear and Young's moduli, in a hybrid", "method": {"name": "small strains in a hybrid, starting from the crystal as relaxed in B3LYP", "program": "dft", "run_in": "B3LYP", "as_run": ["The DFT code strained the relaxed crystal in B3LYP. Its stresses are corrected for a coarse k-mesh by runs of r²SCAN."], "in_general": "The crystal is strained slightly along each independent direction, in the hybrid that relaxed it and its own magnetic order. Each cell's atoms are relaxed on a coarse k-mesh, and r²SCAN's change of stress on a fine one corrects for that, except in a magnetic or correlated insulator, or where a strain nearly closes r²SCAN's gap. The moduli are Hill's means at 0 K. The DFT code relaxes the crystal and each strained cell's atoms, and gives the stresses. Our own scripts combine them and fit the constants."}, "notes": ["The DFT code strained the relaxed crystal in B3LYP. Its stresses are corrected for a coarse k-mesh by runs of r²SCAN."], "values": {"bulk_modulus_in_GPa": 47, "shear_modulus_in_GPa": 20, "Young's_modulus_in_GPa": 52}, "structure": {"cell": {"a": 6.134, "c": 11.271}, "sites": [["Ag", "4a", 0, 0, 0], ["Ga", "4b", 0, 0, 0.5], ["Se", "8d", 0.2861, 0.25, 0.125]], "relaxed_in": "B3LYP", "starting_structure": "a measured one from the Crystallography Open Database"}, "notes_on_the_results": {"notes": ["Elastic constants in GPa (atoms relaxed under strains of about 1%, x along a and y in the plane of a and b): C₁₁ = 66.8, C₁₂ = 38.1, C₁₃ = 39.2, C₃₃ = 60.5, C₄₄ = 26.2, C₆₆ = 26.7.", "A polycrystal, by Hill's mean: bulk modulus 47.4 GPa, shear modulus 19.7 GPa, Young's modulus 52.0 GPa, Poisson's ratio 0.32.", "Held at the hybrid's lattice and not its own, and with its atoms relaxed, r²SCAN gives a bulk modulus of 41.7 GPa and a shear modulus of 19.2 GPa."]}, "run_times": {"this_calculation": ["r²SCAN relaxation in a fixed cell for the elastic constants, 5 runs (8 atoms, 245 k-points): from 10 s (2 steps) to 57 s (6 steps) on 16 vCPUs, summing to 3.3 min.", "B3LYP relaxation in a fixed cell for the elastic constants, 4 runs (8 atoms, 75 k-points): from 2.0 min (3 steps) to 5.1 min (4 steps) on 16 vCPUs (AMD EPYC), summing to 13 min.", "r²SCAN single point for the elastic constants, 8 runs (8 atoms): from 9 s (75 k-points) to 26 s (245 k-points) on 4 vCPUs (AMD EPYC), summing to 2.1 min.", "Together these used 4.4 vCPU-hours."]}}